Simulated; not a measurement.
{"formula": "LiSrCeCl6", "space_group": "P-31c", "property": "effective masses", "method": {"name": "r²SCAN+U without spin–orbit coupling or phonons, as the bare bands' conductivity masses, averaged over each edge's carriers at 300 K", "program": "The DFT code and BoltzTraP2 26.3.1"}, "notes": ["A carrier's mass is the harmonic mean over directions.", "The distance to the next band is the least at one k-point, among the states within 0.1 eV of the edge.", "A density-of-states mass is that of one band with both spins which would hold as many carriers.", "Spin–orbit coupling splits a degenerate valence top, and can make the holes' density-of-states mass lighter.", "The moments are held in their order, which a real crystal may have lost at 300 K. Another order, even of nearly the same energy, can halve or double a heavy mass.", "Values are capped at 50 mₑ. A heavier mass is only rough, and the interpolation's noise can make it far too light.", "These masses can depend strongly on the U, and with the same U two codes differed by a quarter in one of our tests. Real carriers in such a crystal may hop as small polarons, which are left out.", "The remaining notes are on the crystal's structure and ground state.", "In our tests on UO₂, CeO₂ and CeF₃, the gap in r²SCAN+U was about 1 to 3 eV too narrow (against the measured gaps in Chen and Kaltsoyannis, J. Phys. Chem. C 126, 11426, 2022; Lukens et al., Chemical Science, 2023; and Itoh et al., Journal of Luminescence, 2009).", "r²SCAN+U can choose the wrong magnetic order, or give one to a crystal that really has none."], "caution": "Some of these results are doubtful; see the notes after them.", "values": {"electron_mass_mₑ": "over 50", "electron_masses_by_direction_mₑ": {"in the ab plane": "over 50", "along c": "over 50"}, "electron_density_of_states_mass_mₑ": 28, "effective_density_of_conduction_states_at_300_K_per_cm3": 3.7e+21, "conduction_bottom_at": "M", "distance_to_the_next_conduction_band_of_its_spin_eV": 0.0, "distance_to_the_conduction_bottom_of_the_other_spin_eV": 0.84, "hole_mass_mₑ": "over 50", "hole_masses_by_direction_mₑ": {"in the ab plane": "over 50", "along c": "over 50"}, "hole_density_of_states_mass_mₑ": 28, "effective_density_of_valence_states_at_300_K_per_cm3": 3.7e+21, "valence_top_at": "M", "distance_to_the_next_valence_band_of_its_spin_eV": 0.0, "distance_to_the_valence_top_of_the_other_spin_eV": 2.06}, "structure": {"cell": {"a": 6.832, "c": 12.711}, "sites": [["Li", "2c", "1/3", "2/3", 0.25], ["Sr", "2b", 0, 0, 0], ["Ce", "2d", "2/3", "1/3", 0.25], ["Cl", "12i", 0.0186, 0.3587, 0.1315]], "relaxed_in": "r²SCAN+U (U = 1 eV on Ce)", "starting_structure": "a calculated one from the Alexandria database"}, "ground_state": {"method": "r²SCAN+U", "program": "dft", "energy_above_hull_meV_per_atom": 51, "magnetic_order": "ferromagnetic", "kind_of_order_is_decided_in_this_method": false}, "notes_on_the_results": {"notes": ["Electrons, whose edge lies at M: 270 mₑ in the ab plane and 190 along c, with a harmonic mean of 230. Their density-of-states mass, that of one band with both spins which would hold as many carriers as all their valleys do, is 28.0 mₑ. At the edge's own wavevector, the next band of its spin lies 0.03 eV higher. Among the states within 0.1 eV of the edge, that vertical distance falls to zero. The other spin's edge lies about 0.84 eV higher.", "Holes, whose edge lies at M: 25000 mₑ in the ab plane and 54000 along c, with a harmonic mean of 30000. Their density-of-states mass, that of one band with both spins which would hold as many carriers as all their valleys do, is 28.2 mₑ. Two bands of one spin meet at the edge, to within 5 meV. The other spin's edge lies about 2.06 eV lower.", "The gap of these bands, 2.15 eV, is well under HSE06's, 4.83, so their edges may be other states than the real ones, or have other shapes.", "The conduction band may be cerium's 4f, which r²SCAN misplaces.", "A check of the slopes at some points suggests that the interpolation makes the electrons about 9% too heavy.", "The remaining notes are on the crystal's structure and ground state.", "The magnetic order is undecided, since the lowest states are too close to rank with confidence."], "on_the_method": {"known_error": "We have no test on magnets or on bands as narrow as its electrons' and holes', whose masses depend strongly on the functional and the U, and whose real carriers often hop as small polarons."}}, "run_times": {"this_property": ["r²SCAN+U single point with band energies, 4 runs (18 atoms, 75 k-points, spin-polarised): from 26 s (bands at 24 k-points) to 1.8 min (bands at 320 k-points) on 16 vCPUs, summing to 4.3 min.", "BoltzTraP2, band interpolation and Boltzmann transport (18 atoms, 8 bands, 24 irreducible k-points): 3 s on 4 vCPUs (Intel Xeon).", "Together these used 69 vCPU-minutes."]}}